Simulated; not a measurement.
{"formula": "SnGeOF2", "space_group": "C2/m", "property": "electric field gradients and quadrupole couplings", "method": {"name": "r²SCAN+rVV10", "program": "dft", "known_error": "In our tests on 74 crystals, 83 quadrupole couplings of various elements lay typically 10% from the measured ones, and within 25% four times in five, though small ones can be far off."}, "notes": ["The gradients are for atoms at rest. Vzz is the tensor's principal value of largest size. A coupling is the size of eQVzz/h, for the isotope's tabulated quadrupole moment Q (Stone, IAEA, INDC(NDS)-0833, 2021).", "Spin–orbit coupling is left out, which can move the gradients at and beside Sn. In our tests it moved some heavy elements' by next to nothing, and Bi's in Bi₂Se₃ by over half.", "The remaining notes are on the crystal's structure and ground state.", "The gap in r²SCAN+rVV10 is typically 20 to 30% too narrow, by our tests."], "structure": {"cell": {"a": 8.972, "b": 7.93, "c": 4.856, "beta": 99.46}, "sites": [["Sn", "4g", 0, 0.2106, 0], ["Ge", "4i", 0.2717, 0, 0.5016], ["O", "4i", 0.1117, 0, 0.2104], ["F", "8j", 0.1771, 0.1693, 0.6989]], "relaxed_in": "r²SCAN+rVV10", "starting_structure": "a calculated one, made by putting other elements into a structure from the Materials Project or the Crystallography Open Database and relaxing it with the learned potential PET-OMat"}, "values": {"sites": {"Sn": {"Vzz_1e21_V_per_m2": -32.3, "asymmetry": 0.38}, "Ge": {"Vzz_1e21_V_per_m2": -22.2, "asymmetry": 0.37, "isotope": "73Ge", "quadrupole_coupling_size_MHz": 105, "highest_NQR_line_MHz": 17.3}, "O": {"Vzz_1e21_V_per_m2": -8.61, "asymmetry": 0.27, "Vzz_axis": "at 88° to its shortest bond (to Ge)", "isotope": "17O", "quadrupole_coupling_size_MHz": 5.33, "highest_NQR_line_MHz": 1.58}, "F": {"Vzz_1e21_V_per_m2": 10.2, "asymmetry": 0.17}}}, "ground_state": {"method": "r²SCAN+rVV10", "program": "dft", "energy_above_hull_meV_per_atom": 82, "magnetic_order": "none"}, "notes_on_the_results": {"notes": ["By Löwdin's projections, O's p orbital along the axis of Vzz holds 1.84 electrons, and the two across it 1.59 each on average. These counts move charge from anions to cations, so they compare only between sites with like neighbours, and to about 0.03 electron. In our tests such counts followed large changes of a gradient, but not always those of about 10%."]}, "run_times": {"this_property": ["r²SCAN+rVV10 single point with electric field gradients (10 atoms, 250 k-points): 8 s on 16 vCPUs (AMD EPYC).", "r²SCAN+rVV10 single point (10 atoms, 250 k-points): 9 s on 16 vCPUs (AMD EPYC).", "Together these used 4.5 vCPU-minutes."]}}